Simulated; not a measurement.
{"formula": "Al4Sb3As", "space_group": "P-43m", "property": "thermal expansion", "method": {"name": "the quasi-harmonic approximation to first order (Grüneisen's relation), by finite displacements in r²SCAN+rVV10", "program": "The DFT code for the forces and stresses, with our own scripts for the phonons and their sums", "known_error": "In our test of r²SCAN on 31 insulators without moments, mostly simple and all bonded in three dimensions, the mean coefficient near 300 K was typically 9% from the measured one, and nine in ten were within 20%."}, "notes": ["The phonons are frozen waves at 5 special wavevectors, in supercells of up to 32 atoms, with the crystal pulled and pushed by up to 0.8%.", "The modes and the stiffness are kept as at 0 K, so above 300 K a real crystal's coefficient usually rises further than these do.", "The full quasi-harmonic approximation, which lets the crystal soften as it swells and here, as a simplification, takes each frequency as a straight line in the strain, tends to overshoot in insulators.", "The listed modes are at the volume of 0 K, and their Grüneisen parameters are for pressure from all sides. A single mode's is less sure than a group's, above all at a low frequency.", "Left out are defects, melting and other changes of phase, and any anharmonicity beyond the modes' shift with strain.", "A mean coefficient is over the directions, and at one temperature unless a range is named. The bulk moduli are Reuss's bound. Those at 0 and 300 K are the static lattice's at those temperatures' volumes, so they have only the softening that comes from swelling. The modes are grouped by frequency, and their Grüneisen parameters are weighted by heat capacity. Those, the thermal pressures and any compliances are at the volume of 0 K with zero-point motion, and the mean coefficient is the thermal pressure over three times the modulus there.", "Wavevectors q are in the reciprocal axes of the conventional cell.", "The values leave out spin–orbit coupling.", "The remaining notes are on the crystal's structure and ground state.", "Without spin–orbit coupling, a narrow gap in r²SCAN+rVV10 of a compound of Sb, Te, Hg or Tl can be too wide as well as too narrow.", "With spin–orbit coupling a gap in r²SCAN+rVV10 is usually too narrow, so it needn't be nearer the real one than the gap without."], "structure": {"cell": {"a": 6.035}, "sites": [["Al", "4e", 0.2402, 0.2402, 0.2402], ["Sb", "3c", 0, 0.5, 0.5], ["As", "1a", 0, 0, 0]], "relaxed_in": "r²SCAN+rVV10", "starting_structure": "an ordered model of a disordered alloy, made by putting other elements into a structure from the Materials Project or the Crystallography Open Database and relaxing it with the learned potential PET-OMat"}, "values": {"mean_linear_expansion_at_300_K_1e-6_per_K": 4.6, "mean_linear_expansion_by_temperature_1e-6_per_K": {"100 K": 1.0, "200 K": 3.6, "300 K": 4.6, "400 K": 5.0, "500 K": 5.2, "700 K": 5.4, "1000 K": 5.5, "1300 K": 5.5}, "mean_linear_expansion_from_300_to_1000_K_1e-6_per_K": 5.2, "fully_quasi_harmonic_expansion_at_300_K_1e-6_per_K": 4.7, "mean_gruneisen_parameter_at_300_K": 0.61, "mean_frequency_by_half_of_the_modes_cm-1": {"lower": 100, "upper": 315}, "gruneisen_parameter_by_half_of_the_modes": {"lower": 0.0, "upper": 1.4}, "part_of_mean_expansion_by_half_of_the_modes_1e-6_per_K": {"lower": -0.1, "upper": 4.6}, "thermal_pressure_at_300_K_MPa_per_K": 0.83, "zero_point_swelling_percent_of_volume": 0.4, "volume_at_300_K_Å3_per_atom": 27.64, "density_at_300_K_g_per_cm3": 4.12, "static_bulk_modulus_GPa": 61, "bulk_modulus_at_0_K_GPa": 60, "bulk_modulus_at_300_K_GPa": 60, "heat_capacity_at_constant_pressure_at_300_K_J_per_K_mol_atoms": 22.6, "specific_heat_at_300_K_J_per_g_K": 0.33, "calculated_wavevectors": [{"at": "q = (1/4, 0, 0)", "percent_of_zone": 12.5, "modes_as_cm-1_and_gruneisen_parameter": [[41, 0.0], [41, 0.0], [63, 1.1], [74, -1.3], [74, -1.3], [87, -0.8], [89, -0.8], [89, -0.8], [94, -0.7], [160, 1.1], [165, 1.1], [165, 1.1], [298, 1.72], [298, 1.72], [298, 1.68], [300, 1.49], [300, 1.49], [302, 1.47], [317, 1.24], [317, 1.24], [330, 1.22], [338, 1.0], [349, 1.02], [355, 0.95]]}, {"at": "q = (1/4, 1/4, 0)", "percent_of_zone": 25.0, "modes_as_cm-1_and_gruneisen_parameter": [[43, -0.4], [59, 0.1], [76, -1.2], [82, -0.7], [84, 0.0], [88, -0.5], [88, -0.5], [92, 0.2], [109, -0.2], [153, 1.1], [157, 1.0], [161, 1.1], [298, 1.66], [300, 1.62], [300, 1.66], [301, 1.45], [303, 1.49], [304, 1.46], [315, 1.3], [318, 1.23], [328, 1.29], [335, 1.04], [337, 0.99], [342, 1.07]]}, {"at": "q = (1/2, 1/4, 0)", "percent_of_zone": 25.0, "modes_as_cm-1_and_gruneisen_parameter": [[66, -0.4], [68, -0.4], [78, -0.2], [81, -0.3], [86, -0.4], [86, -0.5], [104, -0.1], [106, -0.1], [119, 1.0], [137, 0.8], [154, 1.1], [155, 1.1], [299, 1.55], [300, 1.62], [305, 1.41], [307, 1.32], [307, 1.57], [309, 1.48], [310, 1.41], [311, 1.34], [317, 1.31], [317, 1.18], [335, 1.07], [337, 1.05]]}, {"at": "q = (1/2, 1/4, 1/4)", "percent_of_zone": 25.0, "modes_as_cm-1_and_gruneisen_parameter": [[59, -1.0], [64, -0.9], [71, -0.3], [73, -0.2], [77, -0.7], [81, -0.5], [93, -0.1], [101, -0.1], [133, 0.8], [147, 0.9], [156, 0.9], [161, 0.9], [302, 1.56], [303, 1.52], [308, 1.4], [310, 1.61], [311, 1.37], [312, 1.38], [312, 1.41], [314, 1.35], [318, 1.28], [320, 1.09], [334, 1.1], [336, 1.06]]}, {"at": "q = (1/2, 1/2, 1/4)", "percent_of_zone": 12.5, "modes_as_cm-1_and_gruneisen_parameter": [[59, -1.1], [61, -1.1], [66, -1.0], [66, -1.0], [73, -0.4], [78, -0.3], [78, -0.3], [83, -0.3], [142, 0.7], [161, 0.9], [162, 0.9], [162, 0.9], [309, 1.5], [309, 1.5], [310, 1.64], [310, 1.3], [312, 1.22], [313, 1.43], [313, 1.43], [314, 1.33], [325, 1.25], [328, 1.11], [328, 1.11], [330, 1.08]]}]}, "ground_state": {"method": "r²SCAN+rVV10", "program": "dft", "energy_above_hull_meV_per_atom": 25, "magnetic_order": "none"}, "notes_on_the_results": {"notes": ["As a check, a set that samples the zone more coarsely (2 special wavevectors, in supercells of up to 32 atoms) gives a mean coefficient of 4.6 × 10⁻⁶/K and a mean Grüneisen parameter of 0.61. Both sets were chosen by the learned potentials PET-OMAD and PET-MAD, which give 3.8 and 3.9 × 10⁻⁶/K for the mean coefficient, on structures that the potentials relaxed and DFT didn't.", "In the coarser set of wavevectors, the Grüneisen parameters of the groups of modes differ by up to 0.01, and their mean frequencies by up to 1%.", "Modes with a negative Grüneisen parameter, which stiffen as the crystal swells, take 1.3 × 10⁻⁶/K from the mean coefficient, which is 22% of what the rest adds. In the coarser set that share is 22%. They lie at 75 cm⁻¹ on average, with 69% of their kinetic energy on Sb.", "In DFT the crystal has no imaginary mode at the wavevectors that were calculated for these numbers, near the volume that zero-point motion gives it. It is stable throughout the zone in the learned potentials PET-OMAD, PET-MAD and PET-OMat, on structures that the potentials relaxed and DFT didn't.", "A separate calculation of its harmonic spectrum, by frozen waves, found no imaginary mode at its own wavevectors."]}, "run_times": {"this_property": ["The learned potential PET-OMAD, relaxation, and quasi-harmonic phonons in supercells (8-atom unit cell): 49 s on 4 vCPUs (Intel Xeon).", "The learned potential PET-MAD, relaxation, and quasi-harmonic phonons in supercells (8-atom unit cell): 2.2 min on 4 vCPUs (AMD EPYC).", "The learned potential PET-OMat, relaxation, and quasi-harmonic phonons in supercells (8-atom unit cell): 70 s on 4 vCPUs (AMD EPYC).", "r²SCAN+rVV10 single point, 8 runs (8 atoms, 5×5×5 k-mesh): 7 to 10 s each on 4 vCPUs (AMD EPYC), summing to 66 s.", "r²SCAN+rVV10 single point, 58 runs (32 atoms): from 17 s (24 k-points, 538 eV cutoff) to 42 s (36 k-points) on 16 vCPUs (AMD EPYC), summing to 29 min.", "Together these used 8.0 vCPU-hours."]}}